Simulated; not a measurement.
{"formula": "CuAu6Al3", "space_group": "P2_1/m", "property": "relaxed structure and formation energy", "method": {"name": "r²SCAN", "program": "our DFT code", "known_error": "On alloys and other crystals with few anions or none in our tests, it missed measured formation enthalpies by 0.05 eV per atom and volumes by 1.5% on average. Its competing phases and elements may have used any of our builds. Put on one zero, their energies agreed within 0.13 meV per atom in nine of ten, but about one magnetic run in fifty ended in another state."}, "notes": ["A learned potential took the relaxation's first steps, and DFT finished it. No distortion of lower symmetry was looked for, except any that an order of spins or orbitals brings, so the crystal may be unstable against one.", "The values with spin–orbit coupling rest on a further run, with no atom moved. All the others leave it out. In our tests on six compounds, our DFT code and VASP differed by 0.01 eV per atom on average in the coupling's effect on the formation energy.", "The hull is built from a list of measured and predicted phases of these elements, in the same method. Most of those were relaxed by a learned potential and then loosely by DFT, which in a few left the potential's cell as it was.", "In our tests the cohesive energies of 22 transition metals missed by 0.4 eV per atom on average, and a compound carries its elements' errors in proportion.", "The states at the Fermi level are averaged over about 0.1 eV.", "A label such as Au1 counts that element's sites, in the structure's order.", "The formation energy is relative to fcc Cu, fcc Au and fcc Al.", "Our list of phases has no other structure of this formula, so none was compared."], "values": {"formation_energy_eV_per_atom": -0.238, "energy_above_hull_meV_per_atom": 64, "cohesive_energy_eV_per_atom": 3.76, "band_gap_eV": 0.0, "states_at_fermi_level_per_eV_per_atom": 0.26, "unenhanced_sommerfeld_coefficient_mJ_per_K2_per_mol_of_atoms": 0.61, "density_g_per_cm3": 12.74, "volume_Å3_per_atom": 17.28, "magnetic_order": "none", "formation_energy_with_spin_orbit_eV_per_atom": -0.255, "band_gap_with_spin_orbit_eV": 0.0, "states_at_fermi_level_with_spin_orbit_per_eV_per_atom": 0.26, "dimensions_of_bonding": 3, "is_polar": false, "nearest_neighbours_Å": {"Au–Al": 2.54, "Cu–Au": 2.6}, "neighbours": {"Cu": "9 Au at 2.60 to 3.11 Å and 2 Al at 2.63 and 2.84 Å", "Au1": "3 Al (2 at 2.59 and 1 at 2.66 Å), 3 Cu (2 at 2.60 and 1 at 2.98 Å) and 4 Au (2 at 2.82, 1 at 2.92 and 1 at 3.10 Å)", "Au2": "5 Al at 2.54 to 2.84 Å and 4 Au (2 at 2.88 and 2 at 2.97 Å)", "Au3": "3 Al (1 at 2.55 and 2 at 2.71 Å), 1 Cu at 2.64 Å and 6 Au at 2.73 to 3.01 Å", "Au4": "3 Al (2 at 2.68 and 1 at 2.84 Å), 2 Cu at 2.70 Å and 7 Au at 2.73 to 3.21 Å [distorted cuboctahedron]", "Au5": "4 Al (2 at 2.55, 1 at 2.63 and 1 at 2.70 Å) and 4 Au (1 at 2.74, 2 at 2.88 and 1 at 3.25 Å)", "Au6": "3 Al (1 at 2.79 and 2 at 2.80 Å), 7 Au at 2.82 to 3.25 Å and 3 Cu (2 at 2.85 and 1 at 3.11 Å)", "Al1": "8 Au at 2.55 to 2.84 Å", "Al2": "6 Au at 2.57 to 2.84 Å, 1 Cu at 2.84 Å and 1 Al at 3.04 Å", "Al3": "7 Au at 2.54 to 2.80 Å, 1 Cu at 2.63 Å and 1 Al at 3.04 Å"}, "shortest_distances_of_other_pairs_Å": {"Cu–Cu": 3.99}, "lowest_mixture_of_other_formulas": [{"formula": "CuAu4Al2", "space_group": "R-3m", "share_of_atoms": 0.7, "formation_energy_eV_per_atom": -0.293, "structure_is_from": "Alexandria"}, {"formula": "Au7Al4", "space_group": "P2_1/m", "share_of_atoms": 0.2, "formation_energy_eV_per_atom": -0.349, "structure_is_from": "our own calculations"}, {"formula": "Au8Al3", "space_group": "R-3c", "share_of_atoms": 0.1, "formation_energy_eV_per_atom": -0.274, "structure_is_from": "the Materials Project"}], "energy_above_that_mixture_meV_per_atom": 64}, "structure": {"cell": {"a": 8.964, "b": 4.201, "c": 10.195, "beta": 115.81}, "sites": [["Cu", "2e", 0.1647, 0.25, 0.46], ["Au", "2e", 0.0103, 0.25, 0.666], ["Au", "2e", 0.1259, 0.25, 0.0224], ["Au", "2e", 0.4555, 0.25, 0.6903], ["Au", "2e", 0.6494, 0.25, 0.545], ["Au", "2e", 0.6575, 0.25, 0.9839], ["Au", "2e", 0.7802, 0.25, 0.3349], ["Al", "2e", 0.3236, 0.25, 0.8674], ["Al", "2e", 0.3444, 0.25, 0.2894], ["Al", "2e", 0.9696, 0.25, 0.1789]], "relaxed_in": "r²SCAN", "before_relaxation": {"source": "a calculated one from the Alexandria database", "space_group": "P2_1/m", "cell": {"a": 9.1, "b": 4.279, "c": 10.225, "beta": 116.16}, "sites": [["Cu", "2e", 0.16, 0.25, 0.463], ["Au", "2e", 0.0117, 0.25, 0.6682], ["Au", "2e", 0.1269, 0.25, 0.0202], ["Au", "2e", 0.4569, 0.25, 0.6882], ["Au", "2e", 0.6553, 0.25, 0.5469], ["Au", "2e", 0.6571, 0.25, 0.9859], ["Au", "2e", 0.7771, 0.25, 0.3291], ["Al", "2e", 0.3268, 0.25, 0.867], ["Al", "2e", 0.3457, 0.25, 0.2923], ["Al", "2e", 0.9731, 0.25, 0.1788]]}}, "notes_on_the_results": {"notes": ["No lower state came from starting with parallel spins."]}, "run_times": {"relaxation_and_ground_state": ["The learned potential PET-MAD, first guess at the structure, which DFT may not use (20 atoms): 12 s on 4 vCPUs (AMD EPYC).", "Our DFT code, r²SCAN single point (20 atoms, 32 k-points, spin-polarised): 63 s on 4 vCPUs (Intel Xeon).", "Our DFT code, r²SCAN single point, 4 runs (20 atoms): from 13 s (120 k-points, light settings) to 50 s (252 k-points) on 16 vCPUs (Intel Xeon), summing to 2.1 min.", "Our DFT code, r²SCAN relaxation, 2 runs (20 atoms, 8 steps): 26 s (120 k-points) and 84 s (252 k-points) on 16 vCPUs (Intel Xeon).", "Our DFT code, r²SCAN single point with band energies (20 atoms, 144 k-points, bands at 200 k-points): 66 s on 16 vCPUs (Intel Xeon).", "Our DFT code, r²SCAN single point with density of states (20 atoms, 72 k-points, 576-point k-mesh for the density of states): 25 s on 16 vCPUs (Intel Xeon).", "Our DFT code, r²SCAN+SOC single point with density of states (20 atoms, 72 k-points, 576-point k-mesh for the density of states): 3.8 min on 16 vCPUs (Intel Xeon).", "Together these used 2.5 vCPU-hours."]}}